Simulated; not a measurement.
{"formula": "TiIr3", "space_group": "Pm-3m", "property": "surface energy and work function", "of": {"face": "(1 1 1)", "termination": "TiIr3, with TiIr3 at 2.22 Å beneath it as cut"}, "method": {"name": "r²SCAN on a slab", "program": "dft", "known_error": "In our r²SCAN tests, work functions were 0.2 eV too low on average and up to 0.7 (37 faces of 16 crystals), and five elements' mean surface energies within 21% of measurement; compounds' are untested."}, "notes": ["The surface stress is rough: in our test on one face of a metal, it went from 0.8 to 1.9 N/m with the mesh and the thickness.", "The cut breaks 23.4 Ir–Ir (2.72 Å) and 23.4 Ti–Ir (2.72 Å) bonds per nm², for the two new faces together.", "The slab is bare and stoichiometric. A learned potential (PET-OMat) chose its cut and starting positions, from which r²SCAN relaxed it. A reconstruction may have been missed, and no other thickness was tried.", "The values leave out spin–orbit coupling."], "caution": "The crystal's structure or ground state is in some doubt; see the notes after the results.", "values": {"surface_energy_J_per_m2": 2.72, "work_function_eV": 5.01, "tensile_surface_stress_averaged_over_directions_N_per_m": 2.3, "outer_atoms_move_out_from_slab_middle_A": {"Ir": -0.06, "Ti": -0.1}}, "structure": {"cell": {"a": 3.851}, "sites": [["Ti", "1a", 0, 0, 0], ["Ir", "3c", 0, 0.5, 0.5]], "relaxed_in": "r²SCAN", "starting_structure": "a measured one from the Crystallography Open Database", "slab": {"atoms": 28, "thickness_A": 15.6, "surface_cell": {"a": 5.45, "b": 5.45, "gamma": 60.0}}}, "ground_state": {"method": "r²SCAN", "program": "dft", "energy_above_hull_meV_per_atom": 0, "magnetic_order": "none"}, "notes_on_the_results": {"notes": ["The remaining notes are on the crystal's structure and ground state.", "Learned potentials relaxed some other structures of this formula and put them higher, and DFT didn't calculate them, so one may still be lower."]}, "run_times": {"this_property": ["The learned potential PET-OMat, screening and relaxations of candidate slabs, 3 runs (at most 112 atoms): from 19 s (1 face) to 55 s (8 faces) on 16 vCPUs, summing to 98 s.", "r²SCAN relaxation in a fixed cell, 4 runs (cell with vacuum): from 33 s (16 atoms, 100 k-points, 4 steps) to 6.3 min (48 atoms, 35 k-points, 5 steps) on 16 vCPUs (AMD EPYC), summing to 9.2 min.", "r²SCAN single point, 3 runs (cell with vacuum): from 18 s (28 atoms, 100 k-points) to 5.9 min (48 atoms, 80 k-points) on 16 vCPUs, summing to 7.5 min.", "r²SCAN single point, 5 runs: from 24 s (4 atoms, 3,000 k-points) to 2.0 min (16 atoms, 225 k-points, cell with vacuum) on 4 vCPUs (AMD EPYC), summing to 5.6 min.", "Together these used 5.3 vCPU-hours.", "These runs were for 4 cuts of its faces together."]}}